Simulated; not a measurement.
{"formula": "HfZr4Ag", "space_group": "P4/mmm", "property": "Bader charges", "method": {"name": "r²SCAN, with Bader's analysis of the density", "program": "our DFT code", "known_error": "In our tests on over 100 crystals, our DFT code's and VASP's mean charges of an element differed by 0.01 e in the median, and by about 0.3 e at most, in perchlorates, where our DFT code's match a calculation with all the electrons."}, "notes": ["Sites are numbered by element in the order of the structure's list, and are given only where an element's atoms differ by 0.05 e or more.", "A Bader charge is not an oxidation state: in a salt it's usually smaller, and in an alloy it also counts how the atoms share the space.", "Our own script averages the atoms' charges, and gives any maximum of the density on a bond between two like atoms of a non-metal or metalloid to those atoms.", "Electrons between the atoms, as in an electride, count as an atom's unless the density has a maximum there.", "The values leave out spin–orbit coupling."], "structure": {"cell": {"a": 3.196, "c": 12.942}, "sites": [["Hf", "1a", 0, 0, 0], ["Zr", "2g", 0, 0, 0.3442], ["Zr", "2h", 0.5, 0.5, 0.1724], ["Ag", "1d", 0.5, 0.5, 0.5]], "relaxed_in": "r²SCAN", "starting_structure": "a calculated one from the Alexandria database"}, "values": {"mean_charges_e": {"Hf": -0.39, "Zr": 0.39, "Ag": -1.16}, "charges_of_unlike_sites_e": {"Zr1": 0.42, "Zr2": 0.35}, "mean_basin_volumes_Å3": {"Hf": 25.1, "Zr": 20.8, "Ag": 23.9}}, "ground_state": {"method": "r²SCAN", "program": "our DFT code", "energy_above_hull_meV_per_atom": 61, "magnetic_order": "none"}, "run_times": {"this_property": ["Our DFT code, r²SCAN single point with Bader charges (6 atoms, 676 k-points): 26 s on 4 vCPUs (AMD EPYC)."]}}